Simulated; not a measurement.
{"formula": "EuMnTeO6", "space_group": "P312", "property": "magnetic ordering temperature, exchange couplings and magnons", "method": {"name": "r²SCAN+U (U = 5.4 eV on Eu and 1.7 eV on Mn) linear response, with a classical Monte Carlo", "program": "The DFT code and UppASD 6.0.2", "known_error": "Our tests had too few crystals with such spins to give its error."}, "notes": ["The spins are turned slightly, with all the electrons free to relax, and the energy is mapped on E = −Σ J e·e over pairs of unit vectors, so a positive J favours parallel spins.", "The response is on a k-mesh of 864 points, with 102 empty bands and a smearing of 0.1 eV.", "The Curie–Weiss temperature is much rougher than an ordering temperature, and can have the wrong sign where couplings compete.", "The values leave out spin–orbit coupling.", "The remaining notes are on the crystal's structure and ground state.", "r²SCAN can make the volume of a compound of divalent Eu 5% too small. It also binds trivalent Eu too weakly, by about 0.6 eV for each Eu atom beyond its usual error, in our test against measurement.", "r²SCAN+U can choose the wrong magnetic order, or give one to a crystal that really has none."], "caution": "Some of these results are doubtful; see the notes after them.", "values": {"curie_temperature_K": null}, "structure": {"cell": {"a": 5.149, "c": 5.103}, "sites": [["Eu", "1a", 0, 0, 0], ["Mn", "1d", "1/3", "2/3", 0.5], ["Te", "1f", "2/3", "1/3", 0.5], ["O", "6l", 0.3739, 0.0077, 0.7113]], "relaxed_in": "r²SCAN+U (U = 1.7 eV on Mn)", "starting_structure": "a guess, made by putting other elements into another crystal's structure, and relaxing or resizing it with learned potentials"}, "ground_state": {"method": "r²SCAN+U", "program": "dft", "energy_above_hull_meV_per_atom": 0, "magnetic_order": "ferromagnetic"}, "notes_on_the_results": {"notes": ["None of the figures below is given as a value, since its Eu has the moment of the trivalent ion, whose real orbital moment cancels its spin, so that the real crystal may lack the model's spins on Eu.", "An oxide or a halide without a gap is often a false metal, whose couplings can be far from the real crystal's.", "In this calculation it has a gap of only 0.09 eV. That is judged on a k-mesh, between whose points so narrow a gap may close. Its spins are Eu 6.22 and Mn 3.77 μB, with what they induce around them.", "The chief couplings in meV, each with the first atom's number of such neighbours: Eu–Mn +10.3 (2 at 3.92 Å), +1.7 (4 at 3.92 Å), +0.44 (2 at 6.47 Å), +0.13 (4 at 6.47 Å); Mn–Mn +2.7 (2 at 5.15 Å), +0.7 (4 at 5.15 Å). They are chosen by strength, number and nearness, and the strongest left out is Mn–Mn +0.6 (2 at 7.25 Å), 0.0 (10 at 7.25 Å).", "All of one atom's couplings add up to: Eu +29.0, Mn +38.0 meV. The model fades them out between 7 and 14 Å, and each sum is of the faded ones, though the chief couplings are given whole. Pairs that the crystal's symmetry relates have different couplings in this order, which no Heisenberg model on a rigid lattice would give. One cause may be that the order strains the cell, so that the pairs' lengths differ from those listed by up to 0.06 Å. The couplings are therefore averaged for all but the magnons, and then add up to: Eu +29.0, Mn +38.1 meV.", "In the model this order is stable against every small turn, so no spiral, canting or other order lies lower.", "In a classical Monte Carlo (UppASD) it orders at 101 K, against 131 K in mean field. The Curie–Weiss temperature is +109 K for these classical spins.", "Magnons, by UppASD's linear spin-wave theory without anisotropy: their band is 25 meV wide, and the stiffness D of ħω = Dq² is 33 meV Å², the geometric mean of three principal values that run from 20 to 82. That is an exchange stiffness A of 1.1 pJ/m.", "The remaining notes are on the crystal's structure and ground state.", "Its Eu has a moment of about 6 μB, which marks it as trivalent, or nearly so. The real trivalent ion has no moment in its ground state, since its orbital moment, which is left out here, cancels its spin. r²SCAN+U also puts its one empty majority-spin 4f level at or just above the Fermi level, which closes any real gap or makes it far too narrow.", "In its magnetic order, a distortion strains the crystal by up to 1.4% and shifts atoms by up to 0.07 Å, which is averaged out in the structure that is given.", "r²SCAN puts europium's filled 4f states too high, which often closes a gap, and then makes its magnetic order unreliable. In that functional the crystal's electrons nearly fill whole bands, so the real one may well be a semiconductor."]}, "run_times": {"this_property": ["r²SCAN+U single point (9 atoms, 120 k-points, spin-polarised, light settings): 23 s on 4 vCPUs (Intel Xeon).", "r²SCAN+U single point with exchange couplings (9 atoms, 864 k-points, spin-polarised): 50 min on 16 vCPUs (Intel Xeon).", "UppASD, classical Heisenberg Monte Carlo temperature scan with the model's ground state and spin waves (2 spins and 190 couplings per cell, supercells of some thousands of spins): 18 s on 16 vCPUs (AMD EPYC).", "Together these used 13 vCPU-hours."]}}